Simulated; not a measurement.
{"formula": "K2ZnTe2", "space_group": "Ibam", "property": "lattice thermal conductivity", "of": {"temperature_K": 300}, "method": {"name": "the phonons' Boltzmann equation with three-phonon, four-phonon and isotope scattering, and wave-like tunnelling between branches, on forces from r²SCAN+rVV10", "program": "The DFT code, phono3py 4.13 and FourPhonon 1.3, with our own scripts for the force constants", "known_error": "In our test of r²SCAN near 300 K on 44 crystals that are bonded in three dimensions, it lay typically 13% above single crystals' measured values and 50% above polycrystals', and one in ten was off by a factor of 2."}, "notes": ["The crystal is taken as perfectly ordered, and any mixing of its elements on one kind of site, as in a solid solution, would usually lower the conductivity, and greatly if their masses differ widely.", "The conductivity is a mean over directions, for the perfect lattice as it is at 0 K, whether or not that survives to this temperature.", "The force constants were fitted to the forces in 128 randomly displaced supercells, with Born charges found by perturbation theory with r²SCAN.", "The strongest bonds set the cubic forces' share, which says little of a loosely held atom.", "The carriers' medians are weighted by the heat that each mode carries, and that of the free path needn't be the product of the other two. These medians follow whichever modes still carry the heat, so more scattering can raise them.", "The carriers' speed along a direction is only its part that way, and the figures that name no direction are of the mean.", "Branches are counted from the lowest at each wavevector.", "The phonons' mesh has 990 wavevectors, and a listed mode's share of the heat is that of all its equivalent wavevectors together. The modes nearest Γ also stand for the longer waves that the mesh misses, so their shares, and those of the lowest frequencies, depend on the mesh.", "Tunnelling between branches is in the conductivity, and is left out of the shares of the heat and of the medians.", "Wavevectors q are in the reciprocal axes of the conventional cell. After ≡ comes the shortest equivalent one.", "The values leave out spin–orbit coupling.", "The remaining notes are on the crystal's structure and ground state.", "The gap in r²SCAN+rVV10 is typically 20 to 30% too narrow, by our tests.", "With spin–orbit coupling a gap in r²SCAN+rVV10 is usually too narrow, so it needn't be nearer the real one than the gap without."], "structure": {"cell": {"a": 7.217, "b": 13.979, "c": 6.883}, "sites": [["K", "8j", 0.1841, 0.359, 0], ["Zn", "4a", 0, 0, 0.25], ["Te", "8j", 0.1959, 0.1076, 0]], "relaxed_in": "r²SCAN+rVV10", "starting_structure": "a calculated one from the Materials Project"}, "values": {"conductivity_W_per_m_K": 1.1, "conductivity_by_axis_W_per_m_K": {"a": 0.96, "b": 0.76, "c": 1.6}, "isotopically_pure_conductivity_W_per_m_K": 1.1, "conductivity_in_100_nm_grains_W_per_m_K": 0.83, "conductivity_by_axis_within_one_100_nm_grain_W_per_m_K": {"a": 0.65, "b": 0.52, "c": 1.3}, "frequency_below_which_heat_is_carried_in_100_nm_grains_cm-1": {"50%": 32, "90%": 86}, "percent_of_heat_by_the_lowest_three_branches_in_100_nm_grains": 70, "lattice_thermal_diffusivity_mm2_per_s": 0.95, "isochoric_heat_capacity_MJ_per_m3_K": 1.17, "heat_carriers": {"median_free_path_nm": 19, "median_speed_km_per_s": 1.4, "median_lifetime_ps": 10, "percent_of_heat_capacity_that_carries_half_the_heat": 1.3}, "heat_carriers_along_the_best_direction": {"median_speed_km_per_s": 1.2, "median_lifetime_ps": 7.2, "percent_of_heat_capacity_that_carries_half_the_heat": 1.5}, "heat_carriers_along_the_worst_direction": {"median_speed_km_per_s": 1.0, "median_lifetime_ps": 13, "percent_of_heat_capacity_that_carries_half_the_heat": 0.22}, "frequency_below_which_heat_is_carried_cm-1": {"50%": 26, "90%": 74}, "percent_of_heat_by_frequency_cm-1": {"0 to 20": 36, "20 to 40": 35, "40 to 60": 13, "60 to 80": 8, "80 to 100": 2, "100 to 120": 2, "over 120": 5}, "percent_of_heat_by_branch": {"1": 29, "2": 27, "3": 22, "4": 3, "5": 2, "6": 2, "7 to 30": 15}, "modes_that_carry_the_most_heat": [{"branch": 2, "at": "q = (0, 1/5, 0)", "equivalent_wavevectors": 2, "frequency_cm-1": 6, "speed_km_per_s": 1.3, "lifetime_ps": 400, "percent_of_heat": 2.9}, {"branch": 2, "at": "q = (0, 0, 1/11)", "equivalent_wavevectors": 2, "frequency_cm-1": 7, "speed_km_per_s": 1.6, "lifetime_ps": 250, "percent_of_heat": 2.4}, {"branch": 2, "at": "q = (1/9, 0, 0)", "equivalent_wavevectors": 2, "frequency_cm-1": 8, "speed_km_per_s": 1.6, "lifetime_ps": 210, "percent_of_heat": 2.4}, {"branch": 3, "at": "q = (1/9, 1/5, 1/11)", "equivalent_wavevectors": 8, "frequency_cm-1": 23, "speed_km_per_s": 2.6, "lifetime_ps": 26, "percent_of_heat": 2.3}, {"branch": 1, "at": "q = (0, 1/5, 1/11)", "equivalent_wavevectors": 4, "frequency_cm-1": 9, "speed_km_per_s": 1.4, "lifetime_ps": 140, "percent_of_heat": 2.1}, {"branch": 1, "at": "q = (1/9, 1/5, 0)", "equivalent_wavevectors": 4, "frequency_cm-1": 10, "speed_km_per_s": 1.4, "lifetime_ps": 130, "percent_of_heat": 2.1}, {"branch": 1, "at": "q = (1/9, 0, 0)", "equivalent_wavevectors": 2, "frequency_cm-1": 7, "speed_km_per_s": 1.4, "lifetime_ps": 220, "percent_of_heat": 2.0}, {"branch": 1, "at": "q = (0, 1/5, 0)", "equivalent_wavevectors": 2, "frequency_cm-1": 5, "speed_km_per_s": 1.0, "lifetime_ps": 340, "percent_of_heat": 1.6}], "heat_capacity_weighted_anharmonic_linewidth_percent_of_frequency": 3.2, "cubic_forces_at_classical_thermal_displacements_percent_of_harmonic": 28, "four_phonon_percent_of_heat_carrying_phonons_scattering": 9, "tunnelling_percent_of_conductivity": 8}, "ground_state": {"method": "r²SCAN+rVV10", "program": "dft", "energy_above_hull_meV_per_atom": 0, "magnetic_order": "none"}, "notes_on_the_results": {"notes": ["The conductivity would be 10% higher without four-phonon scattering, and 1% lower in the relaxation-time approximation.", "Our own correction for the longest sound waves, which phono3py's mesh samples poorly, gives 11% of the conductivity.", "The grains' walls are taken to scatter every phonon. The conductivity in grains includes 0.09 W/(m K) of tunnelling, which was calculated again with the walls' scattering added to the modes' widths. The values by axis within one grain include tunnelling.", "Tunnelling isn't calculated again for the mean values without four-phonon scattering and with one isotope of each element, but is held at 0.09 W/(m K).", "By the fitted force constants, the lowest optical mode at Γ is 50 cm⁻¹, with 94% of its kinetic energy on Te; and the lowest mode of the waves that double the cell, at the zone-boundary point q = (0, 0, 1) ≡ (0, 1, 0), is 17 cm⁻¹, moving the atoms mostly along c, with 65% of its kinetic energy on Te, 18% on Zn and 17% on K. Under 40 cm⁻¹ the fit can be off by tens of cm⁻¹, and can hide a weak instability. A mode can be low because its atoms are heavy, so these shares needn't show which atom is held most loosely.", "A separate calculation of its harmonic spectrum, by frozen waves, found no imaginary mode at its own wavevectors."]}, "run_times": {"this_property": ["Drawing of randomly displaced supercells: 1 s on 4 vCPUs (AMD EPYC).", "r²SCAN+rVV10 single point, 130 runs: from 6 s (40 atoms, 4 k-points) to 25 s (50 atoms, 12 k-points) on 16 vCPUs (AMD EPYC), summing to 27 min.", "r²SCAN+rVV10 single point, 2 runs (30 atoms, 4 k-points): 20 to 22 s each on 4 vCPUs (AMD EPYC).", "r²SCAN DFPT permittivity and Born charges with their ground state (10 atoms, 48 k-points, further k-points of its own for the field's response): 22 s on 4 vCPUs (Intel Xeon 6975P-C).", "phono3py and FourPhonon, phonon Boltzmann transport with three-phonon scattering and randomly sampled four-phonon processes, after a fit of force constants to given forces (10 atoms, 990 three-phonon q-points): 5.5 min on 16 vCPUs (AMD EPYC).", "Together these used 8.8 vCPU-hours."]}}